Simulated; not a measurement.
{"formula": "Co2NiIr", "space_group": "I-4m2", "property": "magnetic ground state among collinear orders", "method": {"name": "r²SCAN", "program": "dft", "known_error": "On metals of V to Ni other than oxides and halides in our tests, it told rightly whether a magnet has a net moment or is an antiferromagnet in 82 of 96, made strong magnets' net moments 14% too large on average, and gave moments to 13 of 22 that have no magnetic order. Its competing phases and elements may have used any of our builds. Put on one zero, their energies agreed within 0.13 meV per atom in nine of ten, but about one magnetic run in fifty ended in another state."}, "notes": ["The moments are spins alone, and a site's is that within a sphere whose radius is about 0.4 of its atom's shortest bond.", "A label such as Co1 counts that element's sites, in the structure's order.", "The values with spin–orbit coupling rest on a further run, with no atom moved and the spins started along c. All the others leave it out.", "Moments that are too large can reverse the polarisation's sign, as they do in iron.", "r²SCAN puts the magnetic metals Cr, Fe and Co too low in energy beside many of their compounds, so one that has been made can seem unstable, most of all where that element is among its competing phases.", "In our tests r²SCAN made most magnetic metals' net moments too large, a few by over half. A weak moment can be several times too large, and even a large one may not be real.", "The magnetic orders were compared without spin–orbit coupling, which is strong on Ir, and can change which is lowest."], "caution": "Some of these results are doubtful; see the notes after them.", "values": {"magnetic_order": "ferromagnetic", "kind_of_order_is_decided_in_this_method": true, "net_moment_μB_per_formula_unit": 5.58, "magnetisation_T": 1.37, "site_moments_μB": {"Co1": 2.07, "Co2": 2.09, "Ni": 0.79, "Ir": 0.91}, "spin_polarisation_at_fermi_level_percent": -44, "with_spin_orbit": {"sizes_of_spin_moments_μB": {"Co": 2.06, "Ni": 0.75, "Ir": 0.86}, "net_spin_moment_μB_per_formula_unit": 5.45}, "without_it_on_the_same_k_points": {"sizes_of_spin_moments_μB": {"Co": 2.08, "Ni": 0.78, "Ir": 0.91}, "net_spin_moment_μB_per_formula_unit": 5.57}, "list_of_orders": [{"order": "parallel spins", "energy_meV_per_magnetic_atom": 0}, {"order": "spins opposed in 1/4 of the Co1–Co2 pairs at 2.55 Å (0.2 μB on Ni and 0.1 μB on Ir)", "energy_meV_per_magnetic_atom": 138}, {"order": "spins opposed in 3/4 of the Co1–Co2 pairs at 2.55 Å and 1/4 of the Co1–Ir pairs at 2.55 Å (0.1 μB on Ni and 0.3 μB on Ir)", "energy_meV_per_magnetic_atom": 157}, {"order": "spins opposed in all of the Co1–Co2 pairs at 2.55 Å (0.3 μB on Ni and no moment on Ir)", "energy_meV_per_magnetic_atom": 209}]}, "structure": {"cell": {"a": 3.642, "c": 7.14}, "sites": [["Co", "2a", 0, 0, 0], ["Co", "2c", 0, 0.5, 0.25], ["Ni", "2b", 0, 0, 0.5], ["Ir", "2d", 0, 0.5, 0.75]], "relaxed_in": "r²SCAN", "starting_structure": "a calculated one from the Alexandria database"}, "ground_state": {"method": "r²SCAN", "program": "dft", "energy_above_hull_meV_per_atom": 13}, "notes_on_the_results": {"notes": ["By their coarse meshes of k-points, the list's energies can be several meV off.", "The polarisation is averaged over about 0.1 eV, and is negative since it favours the minority spin.", "This is the lowest state found from 25 collinear starts. The list's distances and energies, per Co or Ni atom, are from rougher runs with fewer k-points, on the structure relaxed from parallel spins. With the two compared states relaxed and with the full k-points, the best other state lies 134 meV per Co or Ni atom higher. The list leaves out further states, from +158 up."]}}